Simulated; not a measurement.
{"formula": "Ag2AsS2", "space_group": "C2/m", "property": "Bader charges", "method": {"name": "r²SCAN, with Bader's analysis of the density", "program": "our DFT code", "known_error": "In our tests on over 100 crystals, our DFT code's and VASP's mean charges of an element differed by 0.01 e in the median, and by about 0.3 e at most, in perchlorates, where our DFT code's match a calculation with all the electrons."}, "notes": ["Sites are numbered by element in the order of the structure's list, and are given only where an element's atoms differ by 0.05 e or more.", "A Bader charge is not an oxidation state: in a salt it's usually smaller, and in an alloy it also counts how the atoms share the space.", "Our own script averages the atoms' charges, and gives any maximum of the density on a bond between two like atoms of a non-metal or metalloid to those atoms.", "Electrons between the atoms, as in an electride, count as an atom's unless the density has a maximum there."], "structure": {"cell": {"a": 13.83, "b": 3.966, "c": 8.89, "beta": 110.08}, "sites": [["Ag", "4i", 0.0826, 0, 0.3962], ["Ag", "4i", 0.3297, 0, 0.975], ["As", "4i", 0.3471, 0, 0.3969], ["S", "4i", 0.193, 0, 0.2056], ["S", "4i", 0.453, 0, 0.2559]], "relaxed_in": "r²SCAN", "starting_structure": "a calculated one from the Alexandria database"}, "values": {"mean_charges_e": {"Ag": 0.39, "As": 0.56, "S": -0.67}, "charges_of_unlike_sites_e": {"Ag1": 0.36, "Ag2": 0.42}, "mean_basin_volumes_Å3": {"Ag": 21.3, "As": 20.7, "S": 25.3}}, "ground_state": {"method": "r²SCAN", "program": "our DFT code", "energy_above_hull_meV_per_atom": 61, "magnetic_order": "none"}, "notes_on_the_results": {"notes": ["The remaining notes are on the crystal's structure and ground state.", "The crystal lies 61 meV per atom above another structure of this formula, one from the Materials Project in space group Pc."]}, "run_times": {"this_property": ["Our DFT code, r²SCAN single point with Bader charges (10 atoms, 441 k-points): 16 s on 16 vCPUs (AMD EPYC)."]}}